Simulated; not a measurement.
{"formula": "LiSiF5", "space_group": "C2/c", "property": "electric field gradients and quadrupole couplings", "method": {"name": "r²SCAN", "program": "dft", "known_error": "In our tests on 74 crystals, 83 quadrupole couplings of various elements lay typically 10% from the measured ones, and within 25% four times in five, though small ones can be far off."}, "notes": ["The gradients are for atoms at rest. Vzz is the tensor's principal value of largest size. A coupling is the size of eQVzz/h, for the isotope's tabulated quadrupole moment Q (Stone, IAEA, INDC(NDS)-0833, 2021). A site's number counts its element's sites in the structure's order.", "The remaining notes are on the crystal's structure and ground state.", "The gap of a halide in r²SCAN is typically 25 to 35% too narrow, by our tests."], "structure": {"cell": {"a": 6.568, "b": 8.472, "c": 6.81, "beta": 112.83}, "sites": [["Li", "4e", 0, 0.326, 0.25], ["Si", "4a", 0, 0, 0], ["F", "4e", 0, 0.9361, 0.25], ["F", "8f", 0.0887, 0.1769, 0.098], ["F", "8f", 0.2404, 0.4397, 0.427]], "relaxed_in": "r²SCAN", "starting_structure": "a calculated one from the Alexandria database"}, "values": {"sites": {"Li": {"Vzz_1e21_V_per_m2": 0.052, "asymmetry": 0.2, "Vzz_axis": "at 88° to its shortest bond (to F)", "isotope": "7Li", "quadrupole_coupling_size_MHz": 0.05, "highest_NQR_line_MHz": 0.025}, "Si": {"Vzz_1e21_V_per_m2": 5.81, "asymmetry": 0.14}, "F1": {"Vzz_1e21_V_per_m2": 17.1, "asymmetry": 0.2}, "F2": {"Vzz_1e21_V_per_m2": 13.1, "asymmetry": 0.14}, "F3": {"Vzz_1e21_V_per_m2": 13.3, "asymmetry": 0.2}}}, "ground_state": {"method": "r²SCAN", "program": "dft", "energy_above_hull_meV_per_atom": 39, "magnetic_order": "none"}, "run_times": {"this_property": ["r²SCAN single point with electric field gradients (14 atoms, 245 k-points): 2 s on 16 vCPUs (AMD EPYC)."]}}